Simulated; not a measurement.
{"formula": "MoS2", "space_group": "P6_3/mmc", "property": "a dopant's or impurity's charge states, levels and formation energy", "of": {"defect": "Te on S's site"}, "series": ["Guests on S's site in MoS2 (P6_3/mmc)", "Te on S's site in different crystals"], "results": {"r²SCAN+rVV10": {"method": {"name": "r²SCAN+rVV10 supercell at one k-point, searched from several starting structures in PBEsol, corrected for its size, and set against HSE06's band edges, with the energies of the states that are stable or nearly so from a larger supercell of 114 atoms at four k-points", "program": "VASP 6.6.1 for the supercells and the alignment of the band edges, and our DFT code for the host's permittivities, gap in HSE06 and competing phases, with our own scripts for the search, the relaxations and the size correction", "known_error": "As it's run here, against 16 measured levels of s and p elements on a site (12 in Si or Ge), this method was 0.09 eV off on average, or 7% of the gap (34% at worst), where guessing mid-gap is 31% off. That passed our mark. It gave no value for 2 more. The tests of the method as it's run here weren't blind: the calculation, and our rules for which values count, were refined after results on those cases had been seen, though nothing was fitted to them. Formation energies were checked only for 8 interstitial 3d metals in Si, and were 0.43 eV (16%) from measured ones on average, and mostly too low.", "formation_energies": "They are VASP's, all shifted by under 0.01 eV, which is our DFT code's difference from it on single points at a charge of 0, each with its own elements. That is because VASP's PAW files here are lighter."}, "values": {"host_band_gap_in_HSE06_eV": 1.48, "stable_charges": [0], "transition_levels": [], "formation_energy_with_fermi_level_at_valence_band_top_eV": {"0": 0.21}, "formation_energy_with_fermi_level_in_mid_gap_eV": 0.21, "growth_for_these_energies": {"favours_the_defect": "most", "chemical_potentials_from_elements_at_0_K_eV": {"Te": -0.35, "S": -1.39}, "in_equilibrium_with": ["solid MoTe₂ from the Materials Project"]}}, "bader_charges": {"method": "Bader's partition of r²SCAN+rVV10's density in our DFT code, on VASP's structures and spins, in units of e. They are usually much smaller than formal charges.", "by_the_cell's_charge": {"0": {"guest": -0.05, "atom_that_it_replaces": -0.66, "nearest_neighbours": [{"element": "Mo", "count": 3, "mean_charge": 1.2, "in_the_perfect_crystal": 1.32}, {"element": "S", "count": 6, "mean_charge": -0.68, "in_the_perfect_crystal": -0.66}]}}}, "second_code": {"method": "Our DFT code repeated the stable states in r²SCAN+rVV10 as single points on VASP's structures and spins, with its own PAW files and its own energies of the elements. It then searched each for a lower electronic state, with the spin free and the atoms held. The structures, the band edges, any change in a larger supercell and any hydrogen-like estimate are taken from the first calculation, so those aren't checked.", "formation_energy_from_the_elements_in_mid_gap": {"VASP_eV": 1.24, "dft_eV": 1.25, "difference_as_percent": 0.2}, "search_by_charge": {"0": "It found no state more than 0.05 eV lower."}}}, "HSE06": {"method": {"name": "HSE06 supercell at one k-point, with the atoms relaxed from where r²SCAN+rVV10 left them after a search in PBEsol, and corrected for its size, with r²SCAN+rVV10's changes of energy in a larger supercell of 114 atoms at four k-points", "program": "Our DFT code, after the semilocal runs in VASP 6.6.1, with our own scripts for the search, the relaxations and the size correction", "known_error": "As it's run here, against 18 measured levels of s and p elements on a site (13 in Si or Ge), this method was 0.08 eV off on average, or 9% of the gap (36% at worst), and mostly too high, where guessing mid-gap is 32% off. That passed our mark. The tests of the method as it's run here weren't blind: the calculation, and our rules for which values count, were refined after results on those cases had been seen, though nothing was fitted to them."}, "values": {"host_band_gap_eV": 1.35, "stable_charges": [0], "transition_levels": []}}, "DD-RSH-CAM": {"method": {"name": "DD-RSH-CAM supercell at one k-point, with the atoms relaxed from where r²SCAN+rVV10 left them after a search in PBEsol, and corrected for its size, with r²SCAN+rVV10's changes of energy in a larger supercell of 114 atoms at four k-points", "program": "Our DFT code, after the semilocal runs in VASP 6.6.1, with our own scripts for the search, the relaxations and the size correction", "known_error": "As it's run here, against 16 measured levels of s and p elements on a site (13 in Si or Ge), this method was 0.10 eV off on average, or 10% of the gap (42% at worst), and mostly too high, where guessing mid-gap is 31% off. That passed our mark. It gave no value for 2 more. The tests of the method as it's run here weren't blind: the calculation, and our rules for which values count, were refined after results on those cases had been seen, though nothing was fitted to them."}, "values": {"host_band_gap_eV": 1.38, "stable_charges": [0], "transition_levels": []}}}, "agreement": "The functionals r²SCAN+rVV10, HSE06 and DD-RSH-CAM agree that this defect stays neutral, with no donor or acceptor level. These results aren't independent: the hybrids start from r²SCAN+rVV10's structures and spins, or from each other's, and try no other charge, and r²SCAN+rVV10 takes HSE06's band edges.", "formation_energy_from_the_elements_in_mid_gap": {"about": "The guest comes from its element at 0 K, and any atom that it replaces returns to its own, so no compound limits their chemical potentials. The Fermi level is in the middle of HSE06's gap, and each method has its own lowest charge there. The elements have r²SCAN's structures and magnetic orders in each method, but for weak moments and moves worth under 0.05 eV, and any change that r²SCAN found in a larger supercell is added in each. Unless it's noted otherwise, the r²SCAN and rev-vdW-DF2 values are VASP's, shifted by our DFT code's difference from it on single points in r²SCAN. The HSE06 value comes from the same code and supercells as its levels, with no dispersion forces. The rev-vdW-DF2 value comes from single points in VASP on r²SCAN's structures and spins, at each charge within 0.5 eV of the lowest in r²SCAN. HSE06's and rev-vdW-DF2's formation energies haven't been checked against measurements.", "r²SCAN+rVV10": {"program": "VASP, shifted towards our DFT code", "charge": 0, "energy_eV": 1.25}, "HSE06": {"program": "our DFT code", "charge": 0, "energy_eV": 1.14, "by_charge_with_fermi_level_at_valence_band_top_eV": {"0": 1.14}}, "rev-vdW-DF2": {"program": "VASP, shifted towards our DFT code", "charge": 0, "energy_eV": 1.19}, "agreement": {"on_the_sign": "they agree", "spread_eV": 0.11, "spread_as_percent_of_the_mean_size": 9}}, "explaining_quantities": {"about": "These are for the first supercell, and the charges that came out stable, except those whose energy is only an estimate. Each functional relaxes from the last one's structure, and stops once it's predicted to gain under 8 meV more (16 in r²SCAN, after its first step), so distances may be a few hundredths of an Å off its own minimum, or still the last one's. One k-point can split bonds that should be equal, by as much as 6% for a soft centre in a narrow gap, and so a splitting of that size doesn't show a real distortion. A guest's move off its site may be false too. Orbitals are Kohn–Sham ones at the supercell's one k-point, which misses the band edges, and count from that functional's own valence-band top with no correction for the cell's charge, so they aren't transition levels. The nearest atoms needn't all be bonded.", "host_band_edges_on_r²SCAN+rVV10's_structure_with_the_mean_potentials_aligned": {"r²SCAN+rVV10": {"valence_band_top_eV": 0.0, "conduction_band_bottom_eV": 1.02}, "HSE06": {"valence_band_top_eV": -0.29, "conduction_band_bottom_eV": 1.19}}, "host_static_permittivity_in_r²SCAN_principal_values": [5.8, 14.8, 14.8], "r²SCAN+rVV10": {"moments_and_shares": "within VASP's atomic spheres", "nearest_atoms_of_the_replaced_atom_Å": {"Mo": [2.4, 2.4, 2.4]}, "by_charge": {"0": {"no_atom_moved_in_this_functional": true, "nearest_atoms_Å": {"Mo": [2.69, 2.7, 2.7], "S": [3.21, 3.22, 3.22, 3.23, 3.23, 3.23, 3.33, 3.33, 3.34]}, "guest_off_its_site_Å": 0.34, "largest_move_of_a_host_atom_Å": 0.07, "the_cell's_moment_μB": 0, "highest_filled_orbital": {"eV": -0.28, "percent_on_the_guest": 1}, "lowest_empty_orbital": {"eV": 1.28, "percent_on_the_guest": 2}}}}, "HSE06": {"moments_and_shares": "Hirshfeld's and Voronoi's, in our DFT code", "nearest_atoms_of_the_replaced_atom_Å": {"Mo": [2.39, 2.39, 2.39]}, "by_charge": {"0": {"no_atom_moved_in_this_functional": true, "nearest_atoms_Å": {"Mo": [2.68, 2.68, 2.68], "S": [3.21, 3.22, 3.22, 3.23, 3.23, 3.23]}, "guest_off_its_site_Å": 0.34, "largest_move_of_a_host_atom_Å": 0.07, "the_cell's_moment_μB": 0, "highest_filled_orbital": {"eV": -0.32, "percent_on_the_guest": 1}, "lowest_empty_orbital": {"eV": 1.74, "percent_on_the_guest": 0}}}}, "DD-RSH-CAM": {"moments_and_shares": "Hirshfeld's and Voronoi's, in our DFT code", "nearest_atoms_of_the_replaced_atom_Å": {"Mo": [2.39, 2.39, 2.39]}, "by_charge": {"0": {"no_atom_moved_in_this_functional": true, "nearest_atoms_Å": {"Mo": [2.68, 2.68, 2.68], "S": [3.21, 3.22, 3.22, 3.23, 3.23, 3.23]}, "guest_off_its_site_Å": 0.34, "largest_move_of_a_host_atom_Å": 0.07, "the_cell's_moment_μB": 0, "highest_filled_orbital": {"eV": -0.3, "percent_on_the_guest": 1}, "lowest_empty_orbital": {"eV": 1.75, "percent_on_the_guest": 0}}}}}, "structure": {"host": {"relaxed_in": "r²SCAN+rVV10", "relaxed_by": "our DFT code", "cell": {"a": 3.173, "c": 12.436}, "sites": [["Mo", "2c", "1/3", "2/3", 0.25], ["S", "4f", "1/3", "2/3", 0.6249]], "starting_structure": "a measured one from the Crystallography Open Database"}, "defect_in_r²SCAN+rVV10": {"supercell_vectors_Å": [[9.52, 0.0, 0.0], [4.76, 8.244, 0.0], [0.0, 0.0, 12.436]], "the_16_nearest_atoms_from_the_guest_by_charge_Å": {"0": [["Mo", -1.62, -0.94, 1.94], ["Mo", 1.62, -0.94, 1.94], ["Mo", 0.0, 1.88, 1.94], ["S", 3.19, -0.01, 0.39], ["S", 1.59, 2.77, 0.39], ["S", -3.2, -0.01, 0.39], ["S", -1.61, 2.77, 0.4], ["S", -1.6, -2.78, 0.39], ["S", 1.6, -2.78, 0.39], ["S", 0.0, 1.84, -2.78], ["S", 1.59, -0.92, -2.78], ["S", -1.6, -0.93, -2.78], ["S", 0.0, 0.0, 3.43], ["Mo", 3.17, 1.83, 1.95], ["Mo", -3.18, 1.83, 1.94], ["Mo", 0.0, -3.67, 1.95]]}}}, "notes": {"on all the methods": ["Charges from +2 to −2 were calculated, in a supercell of 54 atoms whose images lie 9.5 Å apart. There, at one mean-value k-point, away from Γ, VASP relaxed 19 defect structures with PBEsol, and then, with r²SCAN+rVV10, the best at each charge that the defect held. A relaxation stops, often at its first step in the second functional, once it is predicted to gain under 4 meV more in the first or 8 meV in the second (16 after its first step), and that gain is counted. One that runs out of steps may have up to 50 meV left. The size correction (after Kumagai and Oba) uses a static permittivity of 5.8 to 14.8 by axis. That correction takes the crystal as uniform, and served for the search's comparisons of sites, structures and spins in PBEsol and r²SCAN+rVV10, and for relaxation energies. For the formation energies and levels it was then replaced, in each functional and supercell, by a like correction for a Gaussian charge in a stack of dielectric slabs, one for each layer, with 0.7 Å of vacuum between them and the same overall permittivities. That includes a dipole across the nearest gap between layers, whose size was matched to the far atoms' potentials. None of the tests against measurements used the slabs. Of the structures in PBEsol, 4 began from random distortions, at a charge of 0. Where PBEsol left other forms near the best there, the lowest few were relaxed in r²SCAN+rVV10 too. That stage found no clearly lower state that is counted.", "Each layer's mean position in its plane was held, since in a supercell one defect can make whole layers slide, as it couldn't in a large crystal.", "An electron that might trap itself beside it wasn't sought.", "Only the nearest neighbours are listed, so longer bonds may be left out.", "Every value leaves out spin–orbit coupling, which in r²SCAN+rVV10 hardly changes the host's gap.", "The host was relaxed with its symmetry kept. On a coarser k-mesh that both codes took, VASP's gap with the supercell's PAW files differs from our DFT code's in HSE06 by +0.013 eV (+0.9%), and in DD-RSH-CAM by +0.011 eV (+0.7%).", "DD-RSH-CAM's share of exact exchange comes from the electronic permittivity in r²SCAN, and wasn't made self-consistent. Fitted to the screening in the random-phase approximation on r²SCAN's bands, its inverse range is 1.39 Å⁻¹.", "The search can still miss a lower structure. In 91 settled defects of a random sample, twelve further random starting structures at each charge that they held lowered the least energy at some Fermi level by over 0.1 eV in 11, in r²SCAN's first supercell. The median of those falls was 0.4 eV (17% of the gap), and the largest 1.9 eV. Counting unstable charges too, 27 of 424 states fell by over 0.1 eV. This record's values include no such further random structures.", "To scale any error here, 0.1 eV is 6.8% of this crystal's gap in HSE06. The tests and other runs of ours that the methods' notes cite mostly used earlier builds of the programs."], "on r²SCAN+rVV10": ["Aligned by the mean electrostatic potential, HSE06's valence-band top lies 0.29 eV below r²SCAN+rVV10's, and its conduction-band bottom 0.17 eV above r²SCAN+rVV10's, whose gap is 1.02 eV with the supercell's settings. Unless it is said below, a deep level stays put while those edges move, so its depth changes by that edge's shift.", "With r²SCAN+rVV10, VASP also relaxed the states that are stable or nearly so in a larger supercell, of 114 atoms whose images lie 13.8 Å apart, and corrected them likewise. That changed their energies by 0.00 eV at 0. In that cell they and the perfect crystal were last relaxed with four k-points in place of one, which by itself changed their energies by up to 0.01 eV. The results include those changes, while the structures are the first cell's. Any other charge takes the change of the nearest one that was repeated. Counting from the valence-band top, the first cell alone gave no level in the gap.", "The defect is neutral at every Fermi level, with no level in the gap.", "At a charge of 0, it has 3 Mo at 2.70 Å and 6 S at 3.22 Å, where S had 3 Mo at 2.40 Å and 6 S at 3.17 Å, and lies 0.3 Å off the site.", "The supercell's shape and volume were held, and the strain around this Te reaches its images, so the formation energies may be too high or too low.", "The chemical potentials rest on energies at 0 K in r²SCAN+rVV10, by our DFT code, of the elements, the host and any competing phases, each relaxed within its symmetry and searched for lower magnetic states in small cells. Those phases were picked from lists of known and predicted crystals by earlier calculations and learned potentials' estimates, so one may have been missed. Unmeasured cells that seem to be only the host with a little of the guest weren't counted.", "The formation energy depends only on the difference between the two chemical potentials, and other pairs may give the same."], "on HSE06": ["Our DFT code then relaxed the perfect cell and one of the defect's structures in HSE06, on the same lattice but without dispersion forces. The perfect cell's atoms moved by up to 0.02 Å, which gained 0.14 eV, and the defect's structures were given the same moves beforehand. The valence-band top and the gap of 1.35 eV are HSE06's by our DFT code for the crystal's own cell, whose atoms were relaxed likewise, but on a k-mesh and with its symmetry kept. That narrowed the gap by 0.13 eV.", "At each structure's end our DFT code searched for a lower electronic state, with the net spin free. The atoms were held in that search, so it can miss a state that is lower only once they have moved. For the states that count it found none more than 0.03 eV lower.", "With r²SCAN+rVV10, VASP also relaxed the states that are stable or nearly so in a larger supercell, of 114 atoms whose images lie 13.8 Å apart, and corrected them likewise. That changed their energies by 0.00 eV at 0. In that cell they and the perfect crystal were last relaxed with four k-points in place of one, which by itself changed their energies by up to 0.01 eV. HSE06 wasn't run in that cell, and its energies at those charges are given the same changes. Any other charge takes the change of the nearest one that was repeated.", "The defect is neutral at every Fermi level, with no level found in the gap. No positive state was found to be stable in the gap. No negative state was found to be stable in the gap.", "Counting from the valence-band top, the study from r²SCAN+rVV10's energies, in HSE06's gap of 1.48 eV on r²SCAN's structure, has no level in the gap.", "At a charge of 0, it has 3 Mo at 2.68 Å and 6 S at 3.22 Å, where S had 3 Mo at 2.39 Å and 6 S at 3.17 Å, and lies 0.3 Å off the site.", "The defect's own relaxation in HSE06 gained 0.00 eV at 0."], "on DD-RSH-CAM": ["Our DFT code then relaxed the perfect cell and one of the defect's structures in DD-RSH-CAM, on the same lattice but without dispersion forces. The perfect cell's atoms moved by up to 0.02 Å, which gained 0.14 eV, and the defect's structures were given the same moves beforehand. The valence-band top and the gap of 1.38 eV are DD-RSH-CAM's by our DFT code for the crystal's own cell, whose atoms were relaxed likewise, but on a k-mesh and with its symmetry kept. That narrowed the gap by 0.11 eV. DD-RSH-CAM's share of exact exchange falls from 100% at short range to 8% at long range, which is the inverse of the crystal's electronic permittivity, and is half way between at 0.3 Å. Where a band edge is made of d levels whose shell isn't full, DD-RSH-CAM's gap can be far too wide: by 1 to 3 eV in the monoxides from MnO to NiO (Liu et al., 2020, J. Phys.: Condens. Matter 32, 015502). In our tests it is 0.7 eV too wide in TiO₂, whose shell is empty, and in LiCoO₂, whose cobalt has no moment, it is 6.5 eV where HSE06 gives 4.2.", "At each structure's end our DFT code searched for a lower electronic state, with the net spin free. The atoms were held in that search, so it can miss a state that is lower only once they have moved. For the states that count it found none more than 0.03 eV lower.", "With r²SCAN+rVV10, VASP also relaxed the states that are stable or nearly so in a larger supercell, of 114 atoms whose images lie 13.8 Å apart, and corrected them likewise. That changed their energies by 0.00 eV at 0. In that cell they and the perfect crystal were last relaxed with four k-points in place of one, which by itself changed their energies by up to 0.01 eV. DD-RSH-CAM wasn't run in that cell, and its energies at those charges are given the same changes. Any other charge takes the change of the nearest one that was repeated.", "The defect is neutral at every Fermi level, with no level found in the gap. No positive state was found to be stable in the gap. No negative state was found to be stable in the gap.", "Counting from the valence-band top, the study from r²SCAN+rVV10's energies, in HSE06's gap of 1.5 eV, has no level in the gap.", "At a charge of 0, it has 3 Mo at 2.68 Å and 6 S at 3.22 Å, where S had 3 Mo at 2.39 Å and 6 S at 3.17 Å, and lies 0.3 Å off the site.", "The defect's own relaxation in DD-RSH-CAM gained 0.00 eV at 0."]}, "run_times": ["HSE06 single point, with a search for lower states, in our DFT code (54 atoms): 192 s on 8 vCPUs (AMD EPYC).", "HSE06 relaxation, with a search for lower states, in our DFT code (54 atoms): 106 s on 8 vCPUs (AMD EPYC).", "HSE06 band edges of the host in our DFT code (6 atoms): 6 s on 16 vCPUs (AMD EPYC).", "HSE06 relaxation of the host's own cell in our DFT code (6 atoms): 13 s on 8 vCPUs (AMD EPYC).", "HSE06 band edges of the host in our DFT code (6 atoms): 16 s on 8 vCPUs (Intel Xeon).", "HSE06 relaxation, with a search for lower states, in our DFT code (54 atoms): 13 s on one H200.", "DD-RSH-CAM single point, with a search for lower states, in our DFT code (54 atoms): 242 s on 8 vCPUs (AMD EPYC).", "DD-RSH-CAM relaxation, with a search for lower states, in our DFT code (54 atoms): 112 s on 8 vCPUs (AMD EPYC).", "DD-RSH-CAM band edges of the host in our DFT code (6 atoms): 6 s on 16 vCPUs (AMD EPYC).", "DD-RSH-CAM relaxation of the host's own cell in our DFT code (6 atoms): 11 s on 8 vCPUs (AMD EPYC).", "DD-RSH-CAM band edges of the host in our DFT code (6 atoms): 17 s on 8 vCPUs (Intel Xeon).", "DD-RSH-CAM relaxation, with a search for lower states, in our DFT code (54 atoms): 21 s on one H200.", "HSE06 single point of a reference in our DFT code, 2 runs (3 to 32 atoms): 22 to 44 s each on 8 vCPUs (AMD EPYC).", "r²SCAN+rVV10 single point, with a search for lower states, in our DFT code, 2 runs (54 atoms): 60 to 63 s each on 8 vCPUs (AMD EPYC).", "r²SCAN+rVV10 single point of a reference in our DFT code, 2 runs (3 to 32 atoms): 9 to 18 s each on 8 vCPUs (Intel Xeon)."]}